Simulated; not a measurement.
{"title": "HF replacing CH₃ on (*Si)₃Si(CH₃), with a second HF as the proton's relay, on Si(111), with one CH₃ on each top Si atom", "sort": "exchange of an end group", "process": "chemical etching, by neutral molecules or atoms in a vacuum, with no ions, light or solvent", "equation": "(*Si)₃Si(CH₃) + HF(g) + HF(g) → (*Si)₃SiF + CH₄(g) + HF(g)", "notation": "A star marks an atom that is bound to the rest of the solid, a dot a dangling bond, and (g) one molecule or atom in the gas.", "surface": "Si(111), with one CH₃ on each top Si atom.", "molecules": ["HF, hydrogen fluoride"], "series": [{"series": "A molecule breaks one of a surface atom's bonds (the etchant: HF; the surface: Si(111), with one CH₃ on each top Si atom; the site: 1; the bond: to CH₃; the atom's end groups: (CH₃); the atom's bonds to the solid: 3)", "what_changes": "the proton's relay", "here": "HF"}, {"series": "A molecule breaks one of a surface atom's bonds (the etchant: HF; the proton's relay: HF; the atom's end groups: (CH₃); the atom's bonds to the solid: 3; the kind of bond: an end group's)", "what_changes": "the surface and its site", "here": "Si(111), with one CH₃ on each top Si atom; site 1; (*Si)₃Si(CH₃); bond to CH₃"}], "method": {"slab": "The slab was cut from the bulk crystal, with 3 bilayers and an H-capped back. The lowest bilayer and its H are held. For this record DFT relaxed all but the 27 held atoms of the slab's 99 (Si₅₄C₉H₃₆), in a periodic cell of 11.53 by 11.53 Å at 120° (1.15 nm²) that is 27.5 Å high. The cell's sides and the held atoms' places were set beforehand, with our DFT code, another plane-wave PAW code.", "dft": "Plane-wave PAW DFT in VASP 6.6.1, with a cutoff of 500 eV, a 2×2 mesh of k-points shifted from Γ by 0.5 and 0.5 of a step, Gaussian smearing of 0.01 eV and a dipole correction. Each gas is one molecule in a box, at the same cutoff. The PAW datasets are VASP's C_GW_new, F_GW_new, H_GW and Si, whose projectors are applied in real space on slabs. Structures were converged on r²SCAN+rVV10's own forces, to 0.03 eV/Å unless a doubt says otherwise, by our optimiser, in which a learned potential only chooses the next point. Each energy is then a single point from a fresh start, with its total moment held at a whole number. Where a closed shell on a slab had orbitals that polarise easily, or a narrow gap, a start with opposed moments was tried too, and a triplet if that won, if the gap was narrow or, in r²SCAN+rVV10, if one atom had filled and empty levels close together. A molecule with a small gap was tried at other total moments. Other methods began from r²SCAN+rVV10's moments, and on a slab kept an open shell's total. The lowest state is given, and that search can miss a lower one. The values in HSE06-D3(BJ), rev-vdW-DF2 and RPBE are such single points on r²SCAN+rVV10's structures, and not those methods' own minima or saddles. RPBE has no dispersion term, so can put a state that dispersion binds, as it does a large adsorbed molecule, far too high. Short launches in RPBE start each run, seed its spins, and print the charges of r²SCAN+rVV10's orbitals, which they then hold still. Their energies and forces, of which VASP can warn, aren't used. HSE06's exact exchange is on VASP's coarser grid (PRECFOCK = Fast), which by an estimate puts about 1% of such cases off by 0.02 to 0.05 eV, or over 10% of a small value.", "search": "Paths were searched with the potential PET-MAD (PET-MAD-S 1.6, learned from r²SCAN without spin), with D3(BJ) added. From 1 choice of reacting atoms it relaxed 179 poses with the bonds half made, tried to climb from 26 of them to saddles, and drove the bonds from 16 other starts, and found 11 paths, repeats included. 2 of the lowest paths were then tried in DFT. The record gives one that runs downhill from the gas if there is one, and otherwise the lowest, preferring those without side reactions. Each saddle has a negative curvature in DFT, and was followed down on both sides. A lower path, or another reaction altogether, may exist. Any barrier between the gas and the path's start wasn't searched for in DFT. Beside those counts, a second search from 40 new starts, with another learned potential, offered DFT no further path. The lowest product was also sought by a second search, from new starts.", "clusters": "A value “on a cluster” is the slab's in HSE06-D3(BJ), plus the named method's less HSE06-D3(BJ)'s on CH14F2Si4, which is cut from each structure around the reacting atoms, with H on its 9 cut bonds. A gas is its own cluster. Those runs are PySCF's, all-electron and scalar-relativistic (X2C), with density fitting and no counterpoise correction. The functionals are in x2c-TZVPPall with added diffuse functions, and the VV10 and rVV10 terms are evaluated on densities that were converged without them. CCSD(T) is on restricted Hartree–Fock orbitals in x2c-TZVPPall, with a frozen core, and without the empty natural orbitals that MP2 and HSE06 hardly fill. MP2 adds those orbitals and the step to x2c-QZVPPall with diffuse functions, without extrapolating. Whatever the cluster leaves out, such as most of a molecule's binding by dispersion, stays the hybrid's. As a test of the cut, the change from r²SCAN+rVV10 to HSE06-D3(BJ) in the barrier differs by 0.05 eV between cluster and slab, or 3% of that value. In six steps of deposition, ωB97M-V's values on a cluster lay a mean 0.07 eV (6%) from its values on the whole slab in our DFT code, mostly binding more, and 0.19 eV (25%) for one adsorption.", "zero_point_terms": "They are harmonic, from the vibrations of 12 atoms at and around the reacting bonds, with all the others held. DFT's are from central differences of 0.03 Å, which soften the turning of an X–H, so that a free H₂'s or HF's reads up to about 200i cm⁻¹. "}, "known_errors": ["Where 17 saddles from the same search were set against experiments, mostly for small molecules on silicon and metals, r²SCAN+rVV10's energy from the gas was off by 0.38 eV on average (70% of their mean size), and too low in 16. Against seven measured activation energies of eliminations from silanes, halodisilanes and germanes in the gas, r²SCAN+rVV10 with zero-point terms was off by 0.18 eV on average (8%), and missed our mark on the changes between like reactions (0.28 eV off, or about 100% of their mean size). On those molecules ωB97M-V (7%) and CCSD(T) (5%) met our marks. The highest step of one atom's removal didn't predict the measured activation energies of eight whole etches of Si and SiO₂, and missed our mark. Three of those, all by halogens or their atoms, had a stage for which no path to a stable product was found, and the other five were off by 0.8 eV on average (about 80%). These checks, and any counts of repeated searches, are from calculations in our DFT code, another code. The quickest 26 of 28 steps that were searched afresh in both codes had the same sort of outcome, though in one a search found only a part of the path. Their r²SCAN+rVV10 barriers and other energies differed by a mean 0.018 eV (under 2%), and by at most 0.05 eV but for two reaction energies (0.13 and 0.28 eV), whose searches probably found different products. The other 2 weren't compared.", "In a random 44 steps with a whole barrier, a harder search from another seed moved that by a mean 0.04 eV (3%), and lowered no highest saddle by over 0.05 eV, but in two it found only a barrier 0.3 or 0.5 eV (5 or 48%) higher. Of eight with a partial or stray path, it lowered one by 1.05 eV (75% of those barriers' mean). Of 11 with no barrier, it gave a saddle in one. ", "Energies are electronic ones, extrapolated to no smearing, with no zero-point, thermal or entropy terms and no spin–orbit coupling. They hold for this slab and coverage, and the slab's size wasn't varied for this case."], "doubts": ["Some of these results are doubtful; see the notes after them."], "reacting_bonds": {"mechanism_searched": "The reacting Si atom gains F, and the C atom from which it parts gains H. The proton goes by way of a second HF, which takes it and gives up one of its own.", "site_and_mechanism": "by a relay", "bonds_to_form": ["Si46–F100", "F102–H101", "C64–H103"], "bonds_to_break": ["F100–H101", "F102–H103", "Si46–C64"]}, "outcome": "One saddle was found on the path.", "values": [{"quantity": "barrier", "definition": "The energy of the saddle less that of the path's start.", "eV": {"r²SCAN+rVV10": 2.01, "CCSD(T) on a cluster": 2.55, "HSE06-D3(BJ)": 2.27, "rev-vdW-DF2": 1.94, "RPBE": 2.57, "ωB97M-V on a cluster": 2.35}, "agreement": "The slab's 3 methods with dispersion span 0.33 eV, or 16% of r²SCAN+rVV10's value.", "zero_point_term_to_add_eV": {"r²SCAN+rVV10": -0.11}}, {"quantity": "saddle's energy from the gas", "definition": "The energy of the saddle less that of the reactants apart. It's negative where the saddle lies below the gas's level.", "eV": {"r²SCAN+rVV10": 1.47, "CCSD(T) on a cluster": 2.14, "HSE06-D3(BJ)": 1.8, "rev-vdW-DF2": 1.47, "RPBE": 2.39, "ωB97M-V on a cluster": 1.91}, "agreement": "The slab's 3 methods with dispersion agree on the sign, and span 0.33 eV, or 22% of r²SCAN+rVV10's value. RPBE, without dispersion, has the same sign as r²SCAN+rVV10.", "zero_point_term_to_add_eV": {"r²SCAN+rVV10": 0.02}}, {"quantity": "reverse barrier", "definition": "The energy of the saddle less that of the path's end.", "eV": {"r²SCAN+rVV10": 3.38, "CCSD(T) on a cluster": 3.89, "HSE06-D3(BJ)": 3.49, "rev-vdW-DF2": 3.25, "RPBE": 4.04, "ωB97M-V on a cluster": 3.7}, "agreement": "The slab's 3 methods with dispersion span 0.24 eV, or 7% of r²SCAN+rVV10's value.", "zero_point_term_to_add_eV": {"r²SCAN+rVV10": -0.1}}, {"quantity": "adsorption energy", "definition": "The energy of the path's start less that of the reactants apart. It's negative where the gas binds, before it reacts. Only places near the reacting sites were searched.", "eV": {"r²SCAN+rVV10": -0.54, "CCSD(T) on a cluster": -0.41, "HSE06-D3(BJ)": -0.47, "rev-vdW-DF2": -0.47, "RPBE": -0.18, "ωB97M-V on a cluster": -0.44}, "agreement": "The slab's 3 methods with dispersion agree on the sign, and span 0.07 eV, or 13% of r²SCAN+rVV10's value. RPBE, without dispersion, has the same sign as r²SCAN+rVV10.", "zero_point_term_to_add_eV": {"r²SCAN+rVV10": 0.13}}, {"quantity": "reaction energy", "definition": "The energy of the products apart less that of the reactants apart. It's negative where the step releases energy. The surface after was relaxed from this path's end, and may not be in its lowest form.", "eV": {"r²SCAN+rVV10": -1.43, "CCSD(T) on a cluster": -1.34, "HSE06-D3(BJ)": -1.26, "rev-vdW-DF2": -1.35, "RPBE": -1.65, "ωB97M-V on a cluster": -1.37}, "agreement": "The slab's 3 methods with dispersion agree on the sign, and span 0.17 eV, or 12% of r²SCAN+rVV10's value. RPBE, without dispersion, has the same sign as r²SCAN+rVV10.", "zero_point_term_to_add_eV": {"r²SCAN+rVV10": 0.03}}, {"quantity": "reaction energy before anything leaves", "definition": "The energy of the path's end less that of the reactants apart.", "eV": {"r²SCAN+rVV10": -1.91, "CCSD(T) on a cluster": -1.75, "HSE06-D3(BJ)": -1.68, "rev-vdW-DF2": -1.78, "RPBE": -1.66, "ωB97M-V on a cluster": -1.79}, "agreement": "The slab's 3 methods with dispersion agree on the sign, and span 0.23 eV, or 12% of r²SCAN+rVV10's value. RPBE, without dispersion, has the same sign as r²SCAN+rVV10.", "zero_point_term_to_add_eV": {"r²SCAN+rVV10": 0.12}}, {"quantity": "desorption energy of what leaves", "definition": "The energy of the products apart less that of the path's end. It includes the surface's relaxation afterwards, and no barrier to it was searched for.", "eV": {"r²SCAN+rVV10": 0.48, "CCSD(T) on a cluster": 0.41, "HSE06-D3(BJ)": 0.43, "rev-vdW-DF2": 0.42, "RPBE": 0.01, "ωB97M-V on a cluster": 0.42}, "agreement": "The slab's 3 methods with dispersion agree on the sign, and span 0.06 eV, or 12% of r²SCAN+rVV10's value.", "zero_point_term_to_add_eV": {"r²SCAN+rVV10": -0.09}}], "rate_constants": {"about": "log₁₀ of rates in s⁻¹ over one saddle at one site, by harmonic transition-state theory. Each takes its method's energies, and r²SCAN+rVV10's quantum vibrations of the atoms that the zero-point terms cover, with those under 50 cm⁻¹ raised to that. The spread is that of the methods with dispersion. It isn't the whole error, since tunnelling, other paths, anharmonic motion and the other atoms' entropy are left out. None is given where a barrier is too low for the theory, or from a molecule that the method binds by under 3kT. They haven't been checked against measurements, and aren't rates of growth or etching.", "tables": [{"of": "From the path's start over the saddle. The molecule can desorb instead, so this doesn't rank gases by how readily they react.", "rates": [{"celsius": 25, "log10_per_second": {"r²SCAN+rVV10": -20.5, "CCSD(T) on a cluster": -29.6, "HSE06-D3(BJ)": -24.9, "rev-vdW-DF2": -19.3, "RPBE": null, "ωB97M-V on a cluster": -26.2}, "spread_in_decades": 10.3}, {"celsius": 250, "log10_per_second": {"r²SCAN+rVV10": -7.0, "CCSD(T) on a cluster": -12.1, "HSE06-D3(BJ)": -9.4, "rev-vdW-DF2": -6.2, "RPBE": null, "ωB97M-V on a cluster": -10.2}, "spread_in_decades": 5.9}, {"celsius": 600, "log10_per_second": {"r²SCAN+rVV10": 0.2, "CCSD(T) on a cluster": -2.9, "HSE06-D3(BJ)": -1.3, "rev-vdW-DF2": 0.6, "RPBE": null, "ωB97M-V on a cluster": -1.7}, "spread_in_decades": 3.5}]}, {"of": "Backwards from the path's end over the saddle. The molecule can desorb instead, so this doesn't rank gases by how readily they react.", "rates": [{"celsius": 25, "log10_per_second": {"r²SCAN+rVV10": -45.0, "CCSD(T) on a cluster": -53.7, "HSE06-D3(BJ)": -46.9, "rev-vdW-DF2": -42.9, "RPBE": null, "ωB97M-V on a cluster": -50.5}, "spread_in_decades": 10.8}, {"celsius": 250, "log10_per_second": {"r²SCAN+rVV10": -21.7, "CCSD(T) on a cluster": -26.7, "HSE06-D3(BJ)": -22.8, "rev-vdW-DF2": -20.5, "RPBE": null, "ωB97M-V on a cluster": -24.8}, "spread_in_decades": 6.2}, {"celsius": 600, "log10_per_second": {"r²SCAN+rVV10": -9.4, "CCSD(T) on a cluster": -12.3, "HSE06-D3(BJ)": -10.0, "rev-vdW-DF2": -8.6, "RPBE": null, "ωB97M-V on a cluster": -11.2}, "spread_in_decades": 3.7}]}]}, "notes": ["A separate search over sites and conformers found no product of this equation alone that lies more than 0.05 eV below this path's."], "states": {"about": "All of these are r²SCAN+rVV10's, unless a key names another method. An atom's number is its place in the cell, and a bonded neighbour is any atom within about 1.3 times the sum of the covalent radii, which at a saddle can be a mere contact. Energies count from the surface before the step, with any arriving gas far away. An imaginary wavenumber is from DFT's curvature along a direction that the optimiser's model gave, so its size is roughly a lower limit. Stiff vibrations are the harmonic ones above 1300 cm⁻¹, of the atoms around the reacting bonds alone. A slab's gap and edges are those of the whole thin slab at its k-points, surface states and underside included, so they aren't the material's own. Those points omit Γ, so they can overstate even the slab's gap, and serve only to compare states. Where a molecule has no bound empty level, its LUMO is a state of its box. The dipole is the whole cell's, and is positive where its positive end is on top. Bader's charges are left out where their basins were doubtful, and on a slab with covalent bonds between like atoms, where their signs can mislead. Hirshfeld's are on another scale, and are usually several times smaller. ", "in_order": [{"state": "the surface before the step", "is": "a minimum", "lengths_Å": {"Si46–C64": 1.91}, "stiff_vibrations_per_cm": [1446, 1448, 3024, 3109, 3111], "bonded_neighbours_Å": {"Si46": "C64 1.91, Si37 2.36, Si45 2.36, Si43 2.36", "C64": "H66 1.09, H65 1.09, H67 1.09, Si46 1.91"}, "hirshfeld_charges_e": {"Si46": 0.1, "C64": -0.2}, "gap_eV": {"r²SCAN+rVV10": 1.38, "HSE06-D3(BJ)": 1.81}, "band_edges_from_the_vacuum_eV": {"r²SCAN+rVV10": {"highest_filled": -4.1, "lowest_empty": -2.71}, "HSE06-D3(BJ)": {"highest_filled": -4.37, "lowest_empty": -2.56}}, "dipole_e_Å": 0.59}, {"state": "the first arriving gas", "is": "a molecule of HF", "lengths_Å": {"F100–H101": 0.92}, "stiff_vibrations_per_cm": [4055], "bonded_neighbours_Å": {"F100": "H101 0.92", "H101": "F100 0.92"}, "hirshfeld_charges_e": {"F100": -0.22, "H101": 0.22}, "homo_lumo_gap_eV": {"r²SCAN+rVV10": 9.72, "HSE06-D3(BJ)": 10.73}}, {"state": "the second arriving gas", "is": "a molecule of HF", "lengths_Å": {"F102–H103": 0.92}, "stiff_vibrations_per_cm": [4055], "bonded_neighbours_Å": {"F102": "H103 0.92", "H103": "F102 0.92"}, "hirshfeld_charges_e": {"F102": -0.22, "H103": 0.22}, "homo_lumo_gap_eV": {"r²SCAN+rVV10": 9.72, "HSE06-D3(BJ)": 10.73}}, {"state": "the path's start", "is": "a minimum", "energy_eV": -0.54, "lengths_Å": {"Si46–F100": 5.32, "F102–H101": 1.7, "C64–H103": 2.03, "F100–H101": 0.94, "F102–H103": 0.94, "Si46–C64": 1.92}, "stiff_vibrations_per_cm": [1454, 1455, 2989, 3089, 3095, 3646, 3753], "bonded_neighbours_Å": {"Si46": "C64 1.92, Si45 2.35, Si37 2.35, Si43 2.35", "C64": "H65 1.10, H66 1.10, H67 1.10, Si46 1.92", "F100": "H101 0.94", "H101": "F100 0.94", "F102": "H103 0.94", "H103": "F102 0.94"}, "hirshfeld_charges_e": {"Si46": 0.1, "C64": -0.19, "F100": -0.22, "H101": 0.14, "F102": -0.15, "H103": 0.17}, "gap_eV": {"r²SCAN+rVV10": 1.38, "HSE06-D3(BJ)": 1.81}, "dipole_e_Å": 0.26}, {"state": "the saddle", "is": "a saddle", "energy_eV": 1.47, "lengths_Å": {"Si46–F100": 3.04, "F102–H101": 1.23, "C64–H103": 1.25, "F100–H101": 1.07, "F102–H103": 1.35, "Si46–C64": 2.14}, "angles_deg": {"H101–F100–Si46": 113, "C64–Si46–F100": 58, "F100–H101–F102": 166, "H103–F102–H101": 83, "F102–H103–C64": 158, "Si46–C64–H103": 141}, "imaginary_wavenumber_per_cm": 822, "stiff_vibrations_per_cm": [1332, 1398, 1399, 1590, 1979, 2971, 3163, 3271], "bonded_neighbours_Å": {"Si46": "C64 2.14, Si43 2.33, Si37 2.35, Si45 2.36", "C64": "H67 1.08, H66 1.09, H65 1.10, H103 1.25, Si46 2.14", "F100": "H101 1.07", "H101": "F100 1.07, F102 1.23", "F102": "H101 1.23", "H103": "C64 1.25"}, "hirshfeld_charges_e": {"Si46": 0.14, "C64": -0.16, "F100": -0.18, "H101": 0.1, "F102": -0.26, "H103": 0.08}, "gap_eV": {"r²SCAN+rVV10": 1.38, "HSE06-D3(BJ)": 1.8}, "dipole_e_Å": 0.08}, {"state": "the path's end", "is": "a minimum", "energy_eV": -1.91, "lengths_Å": {"Si46–F100": 1.67, "F102–H101": 0.94, "C64–H103": 1.09, "F100–H101": 1.66, "F102–H103": 3.11, "Si46–C64": 5.2}, "bonded_neighbours_Å": {"Si46": "F100 1.67, Si43 2.35, Si37 2.35, Si45 2.35", "C64": "H103 1.09, H65 1.09, H66 1.09, H67 1.09", "F100": "Si46 1.67", "H101": "F102 0.94", "F102": "H101 0.94", "H103": "C64 1.09"}, "hirshfeld_charges_e": {"Si46": 0.16, "C64": -0.17, "F100": -0.15, "H101": 0.14, "F102": -0.2, "H103": 0.04}, "gap_eV": {"r²SCAN+rVV10": 1.37, "HSE06-D3(BJ)": 1.8}, "dipole_e_Å": 0.19}, {"state": "the surface after the step", "is": "a minimum", "lengths_Å": {"Si46–F100": 1.64}, "bonded_neighbours_Å": {"Si46": "F100 1.64, Si45 2.35, Si37 2.35, Si43 2.35", "F100": "Si46 1.64"}, "hirshfeld_charges_e": {"Si46": 0.16, "F100": -0.2}, "gap_eV": {"r²SCAN+rVV10": 1.37, "HSE06-D3(BJ)": 1.8}, "band_edges_from_the_vacuum_eV": {"r²SCAN+rVV10": {"highest_filled": -4.3, "lowest_empty": -2.92}, "HSE06-D3(BJ)": {"highest_filled": -4.58, "lowest_empty": -2.78}}, "dipole_e_Å": 0.46}, {"state": "the first leaving gas", "is": "a molecule of CH₄", "lengths_Å": {"C64–H103": 1.09}, "bonded_neighbours_Å": {"C64": "H66 1.09, H67 1.09, H65 1.09, H103 1.09", "H103": "C64 1.09"}, "hirshfeld_charges_e": {"C64": -0.16, "H103": 0.04}, "homo_lumo_gap_eV": {"r²SCAN+rVV10": 9.68, "HSE06-D3(BJ)": 10.15}}, {"state": "the second leaving gas", "is": "a molecule of HF", "lengths_Å": {"F102–H101": 0.92}, "stiff_vibrations_per_cm": [4048], "bonded_neighbours_Å": {"H101": "F102 0.92", "F102": "H101 0.92"}, "hirshfeld_charges_e": {"H101": 0.22, "F102": -0.22}, "homo_lumo_gap_eV": {"r²SCAN+rVV10": 9.72, "HSE06-D3(BJ)": 10.73}}]}, "structures": {"about": "Positions in Å of the reacting groups and the atoms that hold them, with the vacuum along +z. The minima and saddles are r²SCAN+rVV10's. The slab is periodic in its plane, so two bonded atoms may be printed a cell apart.", "the path's start": "Si37 5.78 5.55 13.76; Si43 1.91 5.55 13.75; Si45 3.84 2.21 13.76; Si46 3.84 4.44 14.50; C64 3.84 4.45 16.42; H65 4.48 3.65 16.81; H66 4.22 5.42 16.76; H67 2.81 4.31 16.77; F100 6.09 3.22 19.18; H101 5.32 3.69 19.43; F102 3.87 4.57 19.38; H103 3.74 4.61 18.45", "the saddle": "Si37 5.81 5.56 13.81; Si43 1.86 5.58 13.70; Si45 3.86 2.19 13.80; Si46 3.80 4.48 14.39; C64 3.49 4.70 16.50; H65 3.67 3.65 16.25; H66 4.29 5.43 16.43; H67 2.47 5.06 16.58; F100 5.75 3.33 16.44; H101 5.41 3.46 17.44; F102 4.79 3.73 18.47; H103 3.93 4.31 17.60", "the path's end": "Si37 5.78 5.56 13.76; Si43 1.89 5.56 13.74; Si45 3.85 2.19 13.76; Si46 3.83 4.44 14.43; C64 2.55 5.59 19.34; H65 2.29 4.94 18.51; H66 3.42 6.19 19.08; H67 1.70 6.25 19.56; F100 3.78 4.48 16.10; H101 4.41 3.95 17.54; F102 4.84 3.62 18.31; H103 2.78 4.99 20.22"}, "notes_on_the_results": {"doubts": ["Another proposed path, which might be lower, came to nothing in DFT. It reacted in another way first."]}, "run_times": ["search for the step's paths with the learned potential PET-MAD and D3(BJ) (103 atoms): 7,084 s on 16 vCPUs (AMD EPYC).", "starts for a second search with the learned potential PET-MAD and D3(BJ) (103 atoms): 415 s on 8 vCPUs (AMD EPYC).", "searches for saddles and their ends with a learned potential, and not DFT (103 atoms): 311 s on one shared H100.", "search for the lowest product with the learned potential PET-MAD and D3(BJ), 2 runs (101 to 103 atoms): 298 to 371 s each on 16 vCPUs (AMD EPYC).", "first guesses at the step's saddles with the learned potential PET-MAD and D3(BJ) (101 atoms): 271 s on 16 vCPUs (Intel Xeon).", "relaxations with a learned potential, and not DFT (96 atoms): 16 s on one shared H100.", "checks of the proposed structures with the learned potential PET-MAD and D3(BJ) (101 atoms): 32 s on 8 vCPUs (AMD EPYC).", "single points of a molecule or a capped cluster in HSE06-D3(BJ), ωB97M-V, r²SCAN+rVV10, in a triple-zeta basis, in PySCF, 8 runs (2 to 21 atoms): 8 to 170 s each on 8 vCPUs (AMD EPYC).", "CCSD(T) of a molecule or a capped cluster in a triple-zeta basis, with MP2 in a quadruple-zeta one, in PySCF, 5 runs (2 to 17 atoms): 8 to 156 s each on 8 vCPUs (AMD EPYC).", "CCSD(T) of a molecule or a capped cluster in a triple-zeta basis, with MP2 in a quadruple-zeta one, in PySCF, 3 runs (21 atoms): 326 to 351 s each on 16 vCPUs (AMD EPYC, Intel Xeon)."]}